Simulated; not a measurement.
{"property": "hyperfine couplings of a paramagnetic defect, as ESR and ENDOR would see them", "host": "anatase TiO₂", "formula": "TiO2", "defect": "a vacancy of Ti", "symbol": "v_Ti", "charge": 0, "spin_S": "1", "method": "Every coupling is calculated by DFT, and not measured, in the plane-wave PAW program VASP 6.6.1 (a patched build), with the tensors as in Szász, Hornos, Marsman and Gali (Phys. Rev. B 88, 075202). Each is under its method's name: the screened hybrid HSE06; DD-PBE0, an unscreened hybrid with a share of 1/ε∞ = 0.166 of exact exchange (with ε∞ from r²SCAN in our DFT code); the meta-GGA r²SCAN; or the GGA PBEsol. With less exact exchange a trapped carrier tends to spread further. The cell has 162 sites, on r²SCAN's lattice from our DFT code, with the Γ point alone, a cutoff of 400 eV and the PAW files O and Ti_sv. The starting structure and the spin came from an earlier search over sites, shapes and spins, in r²SCAN and HSE06 in our DFT code. HSE06 relaxed it at that spin, aiming at forces under 0.05 eV/Å. Each method was then made self-consistent at that one structure and spin, from HSE06's orbitals. The contact term includes VASP's perturbative term for the core's polarisation at O and Ti, which VASP finds with a GGA's potential in every method. The calculation is scalar-relativistic, with no spin–orbit coupling, and so has no g shift and no orbital term. It has no vibrations either. Nuclear spins, moments and abundances are from EasySpin's table, after Stone (IAEA INDC(NDS)-0658 and 0650).", "lab_check": "For nuclei other than transition-metal guests' own, the method passed its check against 73 measured couplings of 45 centres: HSE06's median error in a coupling's size was 7%, with 65 within 30%. DD-PBE0's was 7%, r²SCAN's 10% and PBEsol's 19%. HSE06's median error in 16 measured quadrupole couplings' sizes was 8%, and 58 of 71 centres had the point group of their source's model. Signs weren't checked, and many of the measured values were read from abstracts or from others' tables. Another 8 measured centres have no finished calculation.", "known_error": "In tests in HSE06 on a few centres, the largest coupling of the atom with the most spin changed by up to 7% in a cell twice as large (5 centres, in SiC, AlN, Si₃N₄ and HfO₂), by up to 3% with a higher cutoff and finer grids (9 centres), and by under 1% when relaxed further (10). In the first two of those tests, weaker couplings changed by up to 11% and 6%. All of those were at the Γ point. For five more centres in smaller cells of InGaZnO₄, In₂O₃ and ZnO, three of them at a mean-value point, the higher cutoff and finer grids changed none by over 4%. In narrower gaps the spin reaches further, and the errors are larger: for Se⁺ in Si, in PBEsol, 512 sites on a mesh changed the nearest Si's coupling by about 20%, and a weaker one by over a factor of two. Each PAW file was tested on a few small radicals or free ions, against all-electron X2C in PySCF in the same functional, with the coupling's operator by our own code. Each isotope below has VASP's error in a for the worst test with s-like spin, and for the worst with pure p or d spin, whose a comes from polarisation alone, where there was such a test. Those errors are percentages of the all-electron HSE06 value, and a positive one lies on the side away from zero. With p or d spin, much of r²SCAN's and PBEsol's difference from HSE06 in a is this error in the core's treatment, so b and the atoms' spins compare the functionals more fairly. The field gradients weren't tested in that way. Quadrupole couplings of B, Zn, Ga, Ge and In may be somewhat off. Searching 61 defects again, with three times the random moves, found a lower state at 7 of their 183 stable charges (4%).", "definitions": "Couplings are for H = S·A·I, with the state's whole spin S, and include the sign of the isotope's magnetic moment. The isotropic part a is the contact term. The axial part b is half of the dipolar principal value of largest size, so an axial tensor has a + 2b along its axis and a − b across it. At g = 2, 28.0 MHz splits a line by 1 mT. Vzz is the electric field gradient's principal value of largest size, and η is |Vxx − Vyy|/|Vzz|. In the methods other than HSE06, b and Vzz are from the principal values whose axes lie nearest to HSE06's. An atom's spin is the net spin, in electrons, of all the space that is nearer to it than to any other atom, so a vacancy's is shared among its neighbours. The parts by angular momentum are those within its PAW sphere, which misses much of a diffuse orbital and can take in some of a neighbour's. Places are in Å from the defect's middle. They and the axes are in the Cartesian frame of the primitive cell below. A small v is a vacancy.", "notes": ["The search left doubts about this state, such as whether the rearranged host holds its carrier as much as the defect does, or whether it's the lowest."], "structure_in_HSE06": {"in_words": "One O lies between the sites, with 1 O at 1.21 Å. A 6-fold site of Ti is empty, 1.44 Å from the O. A 3-fold site of O is empty, 1.19 Å from the O. The two empty sites are 1.93 Å apart. Of the host's other atoms, these have drawn apart: Ti–O from 1.99 to 2.69 Å and O–Ti from 1.93 to 2.70 Å. A host's atom between the sites, with an empty site beside it, has sometimes just swung aside, with its bonds whole.", "atoms_as_element_x_y_z_spin": ["O -0.14 -0.57 -0.10 1.02", "O 0.85 -1.26 -0.18 0.89", "O -2.31 0.29 1.42 0.00", "O 0.92 2.19 -0.63 0.00", "O 2.98 0.24 0.33 0.01", "Ti -3.02 0.29 -0.22 0.00", "Ti -0.75 0.31 2.49 0.00", "O 0.97 0.35 2.09 0.01", "O 1.01 0.16 -2.43 0.01"]}, "spin_on_all_atoms_by_element": {"HSE06": {"O": 2.0, "Ti": 0.0}, "DD-PBE0": {"O": 1.99, "Ti": 0.01}, "r²SCAN": {"O": 1.99, "Ti": 0.01}, "PBEsol": {"O": 1.98, "Ti": 0.02}}, "isotopes": {"¹⁷O": {"I": "5/2", "γ/2π_MHz/T": -5.774, "Q_barn": -0.0256, "natural_abundance_percent": 0.038, "tests_on_radicals": {"with s-like spin": {"all_electron_a_in_HSE06_MHz": -275, "VASP's_error_percent": {"HSE06": 3, "r²SCAN": 15, "PBEsol": 6}}, "with pure p spin": {"all_electron_a_in_HSE06_MHz": -58.8, "VASP's_error_percent": {"HSE06": 5, "r²SCAN": 69, "PBEsol": 19}}, "VASP's_error_in_b_in_HSE06_percent": 2}}, "⁴⁷Ti": {"I": "5/2", "γ/2π_MHz/T": -2.404, "Q_barn": 0.302, "natural_abundance_percent": 7.44, "tests_on_radicals": {"with pure d spin": {"all_electron_a_in_HSE06_MHz": 54.8, "VASP's_error_percent": {"HSE06": 21, "r²SCAN": -7}}, "with s-like spin": {"all_electron_a_in_HSE06_MHz": -40.1, "VASP's_error_percent": {"HSE06": -18, "r²SCAN": 28, "PBEsol": -20}}, "VASP's_error_in_b_in_HSE06_percent": 6}}}, "about_the_shells": "No symmetry was imposed on the runs. The approximate point group has those of the crystal's operations that keep the nearby atoms within 0.07 Å (0.2 Å in a flexible network, if its bonds match), and the main spins and their couplings within 15%, in HSE06 or on a mesh if one was run. Spins and tensors are averaged over it, since the supercell and its k-point often have less symmetry than the defect. Where they split like nuclei by more than that, the group found is too low. A shell is the nuclei of one element that lie about as far from the defect's middle and whose principal values match within about 5% of the largest, by symmetry or by chance. Its values are their mean, and its place, neighbours and axis are those of one of them. Only the defect's own atoms, those with the most spin and the most strongly coupled are given, and none that lies nearly as close to the defect's image in the next cell. The values are for one frozen structure, whose spin can be gathered on fewer atoms than ESR finds. A real centre that hops or tunnels between like distortions shows their average, and one on another of the host's sites may differ.", "approximate_point_group": "C1", "shells": [{"nucleus": "¹⁷O", "count": 1, "role": "the defect's own and the one with the most spin in HSE06", "place_Å": "-0.14 -0.57 -0.10", "neighbours": "1 O at 1.21 Å", "spin_on_each_atom": {"HSE06": 1.022, "DD-PBE0": 1.01, "r²SCAN": 1.002, "PBEsol": 0.975}, "spin_in_its_sphere_in_HSE06": {"s": 0.015, "p": 0.85}, "isotropic_a_MHz": {"HSE06": -38.9, "DD-PBE0": -29.7, "r²SCAN": -56.8, "PBEsol": -13.7}, "core's_part_of_a_in_HSE06_MHz": 78.2, "axial_b_MHz": {"HSE06": 48.2, "DD-PBE0": 47.2, "r²SCAN": 47.3, "PBEsol": 44.1}, "principal_values_in_HSE06_MHz": [-88.2, -86.0, 57.6], "axis_of_b_in_HSE06": "0.81 -0.59 -0.07", "quadrupole_coupling_eQVzz/h_MHz": {"HSE06": -8.54, "DD-PBE0": -8.63, "r²SCAN": -8.9, "PBEsol": -8.74}, "η_in_HSE06": 0.11}, {"nucleus": "¹⁷O", "count": 1, "place_Å": "0.85 -1.26 -0.18", "from_the_nearest_atom_with_the_most_spin_Å": 1.21, "neighbours": "1 O at 1.21 Å and 2 Ti at 2.47 to 2.69 Å", "spin_on_each_atom": {"HSE06": 0.894, "DD-PBE0": 0.889, "r²SCAN": 0.882, "PBEsol": 0.864}, "spin_in_its_sphere_in_HSE06": {"s": 0.014, "p": 0.735}, "isotropic_a_MHz": {"HSE06": -38.1, "DD-PBE0": -30.0, "r²SCAN": -53.9, "PBEsol": -15.7}, "core's_part_of_a_in_HSE06_MHz": 68.0, "axial_b_MHz": {"HSE06": 42.1, "DD-PBE0": 41.4, "r²SCAN": 41.6, "PBEsol": 38.9}, "principal_values_in_HSE06_MHz": [-81.1, -79.3, 46.2], "axis_of_b_in_HSE06": "0.79 -0.60 -0.08", "quadrupole_coupling_eQVzz/h_MHz": {"HSE06": -9.12, "DD-PBE0": -9.09, "r²SCAN": -9.3, "PBEsol": -8.92}, "η_in_HSE06": 0.04}, {"nucleus": "¹⁷O", "count": 1, "place_Å": "2.98 0.24 0.33", "from_the_nearest_atom_with_the_most_spin_Å": 3.25, "neighbours": "2 Ti at 1.80 to 1.82 Å", "spin_on_each_atom": {"HSE06": 0.013, "DD-PBE0": 0.015, "r²SCAN": 0.018, "PBEsol": 0.022}, "spin_in_its_sphere_in_HSE06": {"s": 0.001, "p": 0.011}, "isotropic_a_MHz": {"HSE06": -3.9, "DD-PBE0": -4.16, "r²SCAN": -5.13, "PBEsol": -4.95}, "core's_part_of_a_in_HSE06_MHz": 0.85, "axial_b_MHz": {"HSE06": -1.31, "DD-PBE0": -1.44, "r²SCAN": -1.67, "PBEsol": -1.86}, "principal_values_in_HSE06_MHz": [-6.52, -2.61, -2.58], "axis_of_b_in_HSE06": "0.81 0.54 0.20", "quadrupole_coupling_eQVzz/h_MHz": {"HSE06": -0.62, "DD-PBE0": -0.71, "r²SCAN": -0.79, "PBEsol": -0.97}, "η_in_HSE06": 0.62}, {"nucleus": "¹⁷O", "count": 1, "place_Å": "1.01 -3.36 -1.94", "from_the_nearest_atom_with_the_most_spin_Å": 3.53, "neighbours": "3 Ti at 1.87 to 2.15 Å", "spin_on_each_atom": {"HSE06": 0.012, "DD-PBE0": 0.013, "r²SCAN": 0.014, "PBEsol": 0.017}, "spin_in_its_sphere_in_HSE06": {"p": 0.01}, "isotropic_a_MHz": {"HSE06": -1.4, "DD-PBE0": -1.36, "r²SCAN": -1.84, "PBEsol": -1.25}, "core's_part_of_a_in_HSE06_MHz": 0.81, "axial_b_MHz": {"HSE06": -1.22, "DD-PBE0": -1.3, "r²SCAN": -1.4, "PBEsol": -1.48}, "principal_values_in_HSE06_MHz": [-3.83, -0.27, -0.09], "axis_of_b_in_HSE06": "-0.13 0.78 0.61", "quadrupole_coupling_eQVzz/h_MHz": {"HSE06": -2.39, "DD-PBE0": -2.33, "r²SCAN": -2.23, "PBEsol": -2.19}, "η_in_HSE06": 0.78}, {"nucleus": "¹⁷O", "count": 1, "place_Å": "-2.76 -1.59 -0.61", "from_the_nearest_atom_with_the_most_spin_Å": 2.86, "neighbours": "3 Ti at 1.94 to 1.97 Å", "spin_on_each_atom": {"HSE06": 0.01, "DD-PBE0": 0.011, "r²SCAN": 0.013, "PBEsol": 0.015}, "spin_in_its_sphere_in_HSE06": {"p": 0.008}, "isotropic_a_MHz": {"HSE06": -1.51, "DD-PBE0": -1.52, "r²SCAN": -2.02, "PBEsol": -1.56}, "core's_part_of_a_in_HSE06_MHz": 0.66, "axial_b_MHz": {"HSE06": -1.06, "DD-PBE0": -1.14, "r²SCAN": -1.29, "PBEsol": -1.39}, "principal_values_in_HSE06_MHz": [-3.63, -0.48, -0.43], "axis_of_b_in_HSE06": "0.96 0.24 0.15", "quadrupole_coupling_eQVzz/h_MHz": {"HSE06": -1.09, "DD-PBE0": -1.0, "r²SCAN": -0.85, "PBEsol": -0.76}, "η_in_HSE06": 0.29}, {"nucleus": "⁴⁷Ti", "count": 1, "place_Å": "1.01 -3.73 -0.11", "from_the_nearest_atom_with_the_most_spin_Å": 3.36, "neighbours": "6 O at 1.77 to 2.47 Å", "spin_on_each_atom": {"HSE06": 0.004, "DD-PBE0": 0.004, "r²SCAN": 0.004, "PBEsol": 0.007}, "spin_in_its_sphere_in_HSE06": {"p": 0.002}, "isotropic_a_MHz": {"HSE06": 0.02, "DD-PBE0": 0.01, "r²SCAN": 0.18, "PBEsol": -0.12}, "core's_part_of_a_in_HSE06_MHz": 0.01, "axial_b_MHz": {"HSE06": -0.44, "DD-PBE0": -0.45, "r²SCAN": -0.45, "PBEsol": -0.5}, "principal_values_in_HSE06_MHz": [-0.85, 0.47, 0.45], "axis_of_b_in_HSE06": "-0.05 1.00 0.05", "quadrupole_coupling_eQVzz/h_MHz": {"HSE06": 53.1, "DD-PBE0": 52.2, "r²SCAN": 52.9, "PBEsol": 48.9}, "η_in_HSE06": 0.28}], "zero_field_splitting": {"about": "It's for H = D(Sz² − S(S+1)/3) + E(Sx² − Sy²), and has only the electrons' magnetic dipole interaction, in one spin-polarised determinant. That leaves out spin–orbit coupling, which matters beside heavier atoms, or where two spins share one atom or a diatomic. It isn't corrected for spin contamination, which can change it by tens of per cent. A D or an E under about 150 MHz can be wholly the supercell's, and where E is near D/3, D's sign means little. Unless symmetry makes it zero, a small E beside a large D is rough, and is given only as a bound. It missed its check against 8 measured centres in diamond, SiC and h-BN: HSE06's median error in D's size was 42%, with 6 too large, and PBEsol's was 23%.", "D_MHz": {"HSE06": 57268, "DD-PBE0": 54948, "r²SCAN": 56181, "PBEsol": 48123}, "size_of_E_MHz": {"HSE06": "under 510", "DD-PBE0": "under 490", "r²SCAN": "under 510", "PBEsol": "under 440"}, "axis_in_HSE06": "0.80 -0.59 -0.08"}, "agreement_between_methods": {"about": "Each is against HSE06. The overlap is 1 − Σ|s − s′|/Σ(|s| + |s′|) over all atoms, and is 1 where their spins are the same. The counts and the mean are over the shells above that have a principal value of 5 MHz or more in HSE06, and the mean is of the changes' sizes, in the principal value whose axis lies nearest to that of HSE06's largest.", "DD-PBE0": {"overlap_of_the_atoms'_spins": 0.99, "shells_with_the_same_sign_of_a": "3 of 3", "same_strongest_shell": true, "mean_change_in_the_largest_principal_value_percent": 10}, "r²SCAN": {"overlap_of_the_atoms'_spins": 0.98, "shells_with_the_same_sign_of_a": "3 of 3", "same_strongest_shell": true, "mean_change_in_the_largest_principal_value_percent": 23}, "PBEsol": {"overlap_of_the_atoms'_spins": 0.96, "shells_with_the_same_sign_of_a": "3 of 3", "same_strongest_shell": true, "mean_change_in_the_largest_principal_value_percent": 32}}, "host_crystal": {"space_group": "I4_1/amd", "primitive_cell_Å": ["-3.7775 0.0000 0.0000", "0.0000 -3.7775 0.0000", "1.8888 1.8888 4.7904"], "supercell_matrix": [[2, -1, 2], [1, -2, -2], [4, 1, 1]], "nearest_image_Å": 12.8}, "run_times": ["a rough start in PBEsol or PBEsol+U, an HSE06 relaxation, and the couplings in HSE06 and then in the three other methods, in VASP (161 atoms): 23,766 s on 16 vCPUs (AMD EPYC)."]}